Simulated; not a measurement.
{"film": "amorphous InGaZnO₄ of low density (5.24 g/cm³)", "defect": "one H in an oxygen vacancy", "method": "Plane-wave PAW DFT in VASP 6.6.1, with the potentials In_d, Ga_d_GW, Zn, O and H, at 450 eV, in a periodic amorphous cell of about 72 metal atoms, made self-consistent at the one k-point (¼, ¼, ¼). Each run begins with a rough one in PBEsol, which in a charged cell gives a BRMIX warning, as it starts from neutral atoms. Every run is a single point at a structure that r²SCAN relaxed in our DFT code, in a cell that a learned potential had quenched. A defect's structure is a minimum from a search about one site. It needn't be the lowest there, nor its charge the stable one. The cell has one defect for about 100 O, and a uniform background cancels any charge. Its O are matched to the perfect film's by the least movement, which also names any vacant site, and a distance from the defect is from the nearest of that site and its H. r²SCAN and LAK are meta-GGAs, and HSE06 is a screened hybrid. A quadrupole coupling, as NMR sees it, is C_Q = eQV_zz/h, where V_zz is the largest principal value in size of the electric field gradient at the nucleus, with the atoms at rest and no spin. η is that tensor's asymmetry, from 0 to 1, and near 1 the sign of C_Q means little. Q is 2.85783 for ²H, −25.58 for ¹⁷O, 772 for ¹¹⁵In, 107 for ⁷¹Ga and 122 for ⁶⁷Zn, in mb (Pyykkö, Mol. Phys. 116, 1328, 2018), the last good to 8%. The cores are frozen, so their polarisation is left out. The atoms described are any H, any hydroxyl's O, the nearest metal to any H on metal and, where electrons are trapped, the nearby metal or pair of metals whose spheres gain most s electrons in r²SCAN. Beside an H, those must also match the metals that hold the electrons in our DFT code. If that leaves no O or no metal, the most changed one is added, which is that within 4 Å whose 1s level the defect moves most, up or down. In, Ga and Zn count as bonded to O within 2.65, 2.35 and 2.5 Å, and to H within 2.45, 2.2 and 2.25, and H to O within 1.3.", "film's_making": "The film is modelled by 8 cubic, periodic and stoichiometric cells of 168 atoms, with no surface and no hydrogen of their own. A learned potential cooled each from a melt, at 10 K/ps from 1,900 to 700 K, in a swollen box that it then released, which left it less dense, with wider voids. r²SCAN relaxed the cells to zero pressure, though a cube keeps a shear stress of about 1 GPa, and aged them: it put a vacancy (neutral, and +2) or a proton at each O, or a hydride beside each metal atom, relaxed, undid that and relaxed again, and kept any form that was over 0.04 eV lower with no O–O or metal–metal bond. A wider search can still find lower ones. A sputtered or ALD film isn't made so, and its structure may differ.", "known_errors": "Against PySCF's r²SCAN with all electrons in 11 small molecules, the gradients at In, Ga and Zn were on average 10 to 12% too small with the usual potentials, and 2 to 4% with semicore ones, which free the next s and p shells. With either they were about 4% too small at O, and 3% too large at H. In four cells of amorphous InGaZnO₄, semicore potentials raised In's by 10%, Ga's by 9% and Zn's by 4%. No value here is corrected for that. In five defects' cells with the usual potentials, a cutoff of 600 eV or four k-points moved an element's in r²SCAN by under 1% on average. No larger cell was tried, and no second code has repeated a film.", "lab_check": "Against seven measured couplings of Zn, Ga and O in crystalline oxides and hydroxides, r²SCAN's median miss was 20%, which misses our bar of 15%, LAK's 20% and HSE06's 18%. r²SCAN's were 20 to 26% too small at three Ga, 43% at the one Zn, and up to 17% too large at three O. With semicore potentials, which we tried afterwards, its median miss was 18%. We found none at In or H, or in a film.", "series": "Quadrupole couplings: single H atoms in oxygen vacancies in amorphous InGaZnO₄ of low density (5.24 g/cm³)", "cell": {"name": "cell 1, site 110", "atoms_with_no_defect": "In24 Ga24 Zn24 O96", "side_Å": 13.43, "film's_density_g/cm³": 5.24}, "charge": "+1", "hydrogen_is": "H on metal", "metals_about_the_vacant_site_in_the_perfect_film": "InGaZn", "atoms_within_4_Å_of_the_defect_or_described_below,_by_their_numbers_in_this_cell,_xyz_in_Å": "the vacant site: 0.30 0.44 -0.03; H 167: 0.00 0.00 0.00; Ga 29: 1.28 -0.36 0.93; Zn 63: -0.88 -0.71 -1.31; O 126: 2.19 1.27 0.89; In 14: 0.52 2.73 0.97; O 120: -0.98 2.62 -0.46; O 143: -2.63 -0.31 -0.50; O 138: 0.62 -1.06 2.47; O 142: 0.37 -2.13 -1.86; Zn 71: -2.45 1.61 0.22; O 149: 2.39 -1.70 0.33; O 107: 0.32 1.77 2.78; O 72: -2.40 1.07 2.04; O 147: -1.25 -0.19 -3.11; In 16: -0.92 0.03 3.35; Ga 34: 1.98 -2.66 -1.19; In 17: -3.39 -1.00 1.31; In 2: 3.73 2.02 -0.36; O 100: 1.52 4.21 0.05", "nuclei": [{"nucleus": "²H of atom 167", "is": "an H on metal", "neighbours_(and_how_many_O_each_metal_has)": "Ga at 1.62 Å (3 O), Zn at 1.73 Å (3 O); nearest O at 2.69 and 2.69 Å", "C_Q_MHz": {"r²SCAN": 0.083, "LAK": 0.086, "HSE06": 0.086}, "η": {"r²SCAN": 0.22, "LAK": 0.23, "HSE06": 0.22}}, {"nucleus": "¹⁷O of atom 126", "is": "the most changed O within 4 Å", "neighbours_(and_how_many_O_each_metal_has)": "Ga at 1.87 Å (3 O), In at 2.11 Å (4 O), In at 2.22 Å (4 O)", "from_the_defect_Å": 2.26, "in_the_perfect_film": "Ga at 1.89 Å (4 O), In at 2.22 Å (5 O), In at 2.40 Å (6 O)", "moved_from_there_Å": 0.87, "in_the_perfect_film_in_r²SCAN": {"C_Q_MHz": -2.93, "η": 0.62}, "C_Q_MHz": {"r²SCAN": -3.73, "LAK": -3.49, "HSE06": -3.88}, "η": {"r²SCAN": 0.91, "LAK": 0.85, "HSE06": 0.96}}, {"nucleus": "⁷¹Ga of atom 29", "is": "the nearest metal to an H on metal", "neighbours": "O at 1.81, 1.84 and 1.87 Å; H at 1.62 Å; nearest metal Zn at 3.13 Å", "from_the_defect_Å": 1.6, "in_the_perfect_film": "O at 1.81, 1.82, 1.86 and 1.89 Å; nearest metal In at 2.90 Å", "moved_from_there_Å": 0.25, "in_the_perfect_film_in_r²SCAN": {"C_Q_MHz": 14.0, "η": 0.82}, "C_Q_MHz": {"r²SCAN": 12.6, "LAK": 12.5, "HSE06": -13.1}, "η": {"r²SCAN": 0.99, "LAK": 0.99, "HSE06": 0.98}}], "other_atoms_within_4_Å": {"columns": "the atom (and its neighbours), its distance from the defect in Å, C_Q in MHz in the perfect film in r²SCAN, the same here in r²SCAN, LAK and HSE06, and η here in r²SCAN", "rows": ["Zn 63 (3 O and 1 H, was 4 O) 1.73 25.3 32.1 32.5 32.8 0.27", "In 14 (4 O) 2.51 272 377 372 401 0.97", "O 120 (In2Zn) 2.56 -5.28 -5.32 -4.91 -5.63 0.83", "O 143 (InZn3) 2.69 2.63 2.73 2.56 2.83 0.53", "O 138 (InGaZn) 2.76 4.75 5.27 4.86 5.44 0.58", "O 142 (InGaZn) 2.85 5.52 5.46 4.98 5.64 0.33", "Zn 71 (4 O) 2.94 30.6 26.5 27.0 27.2 0.72", "O 149 (InGa2) 2.95 5.13 6.02 5.62 6.21 0.32", "O 107 (In2Ga) 3.11 5.34 5.54 5.21 5.73 0.31", "O 72 (In3Zn) 3.32 3.68 3.57 3.40 3.66 0.48", "O 147 (In2Zn2) 3.36 -3.23 -3.34 -3.00 -3.53 0.78", "In 16 (6 O) 3.47 186 194 191 204 0.61", "Ga 34 (4 O) 3.52 -10.8 11.0 11.0 11.4 0.47", "In 17 (5 O) 3.77 -231 198 195 212 0.88", "In 2 (4 O, was 5 O) 3.79 227 216 212 230 0.62", "O 100 (InZn3, was In2Zn2) 3.96 -3.23 -3.14 -2.91 -3.35 0.54"]}, "run_times": ["r²SCAN ground state, with core levels and field gradients, in VASP, 2 runs (168 atoms): 815 to 1,159 s each on 16 vCPUs (AMD EPYC, Intel Xeon).", "LAK ground state, with core levels and field gradients, in VASP (168 atoms): 911 s on 16 vCPUs (AMD EPYC).", "HSE06 ground state, with core levels and field gradients, in VASP (168 atoms): 4,076 s on 16 vCPUs (AMD EPYC)."]}